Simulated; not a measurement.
{"formula": "CsSrRhF6", "space_group": "Imma", "property": "electric field gradients and quadrupole couplings", "method": {"name": "r²SCAN", "program": "dft", "known_error": "In our tests on 74 crystals, 83 quadrupole couplings of various elements lay typically 10% from the measured ones, and within 25% four times in five, though small ones can be far off."}, "notes": ["The gradients are for atoms at rest. Vzz is the tensor's principal value of largest size. A coupling is the size of eQVzz/h, for the isotope's tabulated quadrupole moment Q (Stone, IAEA, INDC(NDS)-0833, 2021). A site's number counts its element's sites in the structure's order.", "The remaining notes are on the crystal's structure and ground state.", "In our tests on compounds of Rh, Ir, Pd, Pt or Au with oxygen or a halogen, the gap in r²SCAN was typically 30 to 50% narrower than HSE06's, which may itself be too wide."], "caution": "Some of these results are doubtful; see the notes after them.", "values": {"sites": {"Cs": {"Vzz_1e21_V_per_m2": 6.24, "asymmetry": 0.07, "Vzz_axis": "along a", "isotope": "133Cs", "quadrupole_coupling_size_MHz": 0.517, "highest_NQR_line_MHz": 0.111}, "Sr": {"Vzz_1e21_V_per_m2": 8.19, "asymmetry": 0.85, "isotope": "87Sr", "quadrupole_coupling_size_MHz": 60.4, "highest_NQR_line_MHz": 9.45}, "Rh": {"Vzz_1e21_V_per_m2": 11.1, "asymmetry": 0.06}, "F1": {"Vzz_1e21_V_per_m2": 14.9, "asymmetry": 0.59}, "F2": {"Vzz_1e21_V_per_m2": 0.29, "asymmetry": 0.79}, "F3": {"Vzz_1e21_V_per_m2": 14.8, "asymmetry": 0.09}}}, "structure": {"cell": {"a": 7.442, "b": 8.207, "c": 10.469}, "sites": [["Cs", "4e", 0, 0.25, 0.6013], ["Sr", "4a", 0, 0, 0], ["Rh", "4c", 0.25, 0.25, 0.25], ["F", "4e", 0, 0.25, 0.1815], ["F", "4e", 0, 0.25, 0.8885], ["F", "16j", 0.281, 0.0786, 0.1193]], "relaxed_in": "r²SCAN", "starting_structure": "a calculated one from the Alexandria database"}, "ground_state": {"method": "r²SCAN", "program": "dft", "energy_above_hull_meV_per_atom": 22, "magnetic_order": "none"}, "notes_on_the_results": {"notes": ["Where the asymmetry is near 1, Vzz's sign and axis say little.", "The remaining notes are on the crystal's structure and ground state.", "The crystal's relaxation moved far from the starting structure."]}, "run_times": {"this_property": ["r²SCAN single point with electric field gradients (18 atoms, 5×5×5 k-mesh): 16 s on 4 vCPUs (Intel Xeon)."]}}